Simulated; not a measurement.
{"step": "Al(CH3CH(CH2)CH3)I* → Al(CH3CH(CH2)CH3)* + I*", "abbreviations": {"CH3CH(CH2)CH3": "isobutyl, C4H9"}, "face": "θ-CuAl₂(001)", "about": "Part of a network of reactions for the thermal atomic layer deposition of CuAl2 on itself. The slab was cut from the crystal at rev-vdW-DF2's lattice (a = 6.044, c = 4.870 Å), and is 7.1 Å thick, with its lowest 55% of atoms held and Al outermost. In rev-vdW-DF2 it had the lowest surface energy of 29 endings of 9 low-index faces that aren't polar, each in its smallest cell, at chemical potentials midway between those of the film's equilibria with its two neighbouring solids. In rev-vdW-DF2's tests of this slab with Cl, CO and an adatom, a finer k-mesh than the energies' moved an energy of adsorption by up to 0.07 eV (5.8%), a wider cell (where the site was the same) by 0.02 eV (1.8%), and more held layers by 0.10 eV (8.0%), where the percentages are of those energies' mean size. The film is taken to be this form of the crystal, though it may grow in another, or be amorphous.", "method": "Plane-wave PAW DFT in our DFT code. rev-vdW-DF2 made the structures and vibrations, from starts that learned potentials proposed, and r²SCAN+rVV10, optB88-vdW and RPBE are single points on those structures. optB88-vdW is close kin to rev-vdW-DF2, so their agreement shows little, and RPBE has no dispersion, so it binds large fragments too weakly. A star marks what is adsorbed. Each fragment is alone in its cell on a clean face, where a film that grows is crowded and rough. Energies are electronic, with no zero-point energy unless they say so. The slab is Al64Cu24, with its lowest 48 atoms held, in a cell of 1.46 nm² by 27.5 Å, with a dipole correction. Its k-mesh is 3×3 for structures and 3×3 for energies, which are extrapolated from a Gaussian smearing of 0.2 eV. Each energy had a search for lower electronic states. rev-vdW-DF2's also tested for a magnet, and the other methods have spin only where it found one. Wavenumbers are with the slab held still, so by the reduced mass the stretch of a bond to one of its atoms is too low, by up to about half where that atom is much the lighter. Reactants and products are each at their lowest found, and apart, from runs that aren't among those timed here. Atoms count as bonded within 1.22 times the sum of their covalent radii plus 0.1 Å, and hollows of different stacking aren't told apart.", "search": "The learned potential PET-MAD began 18 scans and 40 guesses with the bonds half made, and refined the lowest, which it also tried at 24 other places. Another learned potential climbed from 32 copies of the lowest tops. DFT tried 4 of the lowest paths, and a lower one may exist. Moves between sites and conformers are taken to be faster than the step. One calculator jumped between all these structures, which is the likely cause of any warning on its trajectory's energy.", "known_errors": ["Against 15 barriers of small molecules on Ru, Rh, Ir and NiAl, derived from measurements (three are those of functionals that match molecular beams, one of them RPBE), the mean absolute error was 0.41 eV (46% of the mean size) in rev-vdW-DF2, 0.50 (55%) in r²SCAN+rVV10, 0.35 (39%) in optB88-vdW and 0.16 (18%) in RPBE. On average rev-vdW-DF2 put the 7 from the gas 0.56 eV (77%) too low, the 5 splittings on the surface 0.29 eV (31%) too low and the 3 recombinations 0.28 eV (22%) too high. In rev-vdW-DF2, 29 differences between them of over 0.2 eV (0.87 on average) were 58% off, and 86% had the right sign. So rev-vdW-DF2 missed our pass mark (0.2 eV and 25%, with differences under 50% off and 85% right in sign). RPBE met it. Trends between faces are barely tested. No measured case had a halogen, a precursor or a large ligand, or was on Mo or a silicide.", "In all 26 whole reactions that were checked against tabulated enthalpies (of metal halides, carbonyls and RuO₄), all four methods put the way from the gaseous precursor to the film too far uphill, by a mean 1.6 to 1.9 eV a molecule (47% to 57% of the mean size). Their spread doesn't show this error, and how it's shared among the steps is unknown.", "A random 162 steps were searched again on PET-MAD alone, about three times as hard and from another seed. In rev-vdW-DF2 its top was over 0.1 eV lower (about 14% of a typical barrier) in 24, and that much higher in 11. Only 10 of the lower ones were converged saddles that lead to the products, and those were at most 0.5 eV lower.", "As a test of the program alone, VASP made r²SCAN+rVV10 single points on the same structures for 1099 steps of smaller fragments without spin. Its barriers differed from our DFT code's by a mean 0.004 eV (0.6% of their mean size), and by at most 0.03."], "outcome": "The top is a saddle that was converged on DFT's forces, with a negative curvature along its mode. DFT relaxations from its two sides gave the structures before and after it. Those could stop at 0.05 eV/Å, so either may be a shelf and no true minimum.", "top_above_the_reactants_eV": {"rev-vdW-DF2": 0.28, "r²SCAN+rVV10": 0.42, "optB88-vdW": 0.29, "RPBE": 0.24, "range": "0.18 eV, 59% of their mean size (0.14 eV without RPBE)"}, "reaction_energy_eV": {"rev-vdW-DF2": 0.19, "r²SCAN+rVV10": 0.02, "optB88-vdW": 0.33, "RPBE": 0.16, "range": "0.31 eV, 177% of their mean size (0.31 eV without RPBE)", "signs": "too near zero to tell"}, "rates": {"about": "By transition-state theory, at kT/h over the highest in free energy of the top and the two sides, with no tunnelling, diffusion or count of equivalent paths. Where two fragments meet, a constant is per site, and is to be multiplied by both coverages. The adsorbate's atoms vibrate harmonically on a rigid slab, with imaginary modes and those under 50 cm⁻¹ raised to that, which understates the entropy of what is loosely bound.", "°C": [200, 300, 400], "forward": {"rev-vdW-DF2_zero_point_change_to_the_top_eV": -0.02, "rev-vdW-DF2_prefactor_over_the_top_at_300_°C_per_s": "4.0e+12", "log10_rate_constant_per_s": {"rev-vdW-DF2": [9.9, 10.4, 10.7], "r²SCAN+rVV10": [8.3, 9.1, 9.6], "optB88-vdW": [9.7, 10.3, 10.6], "RPBE": [10.2, 10.7, 11.0], "range": [1.9, 1.6, 1.4], "range_without_RPBE": [1.6, 1.3, 1.1]}}, "backward": {"rev-vdW-DF2_zero_point_change_to_the_top_eV": -0.01, "rev-vdW-DF2_prefactor_over_the_top_at_300_°C_per_s": "1.6e+12", "log10_rate_constant_per_s": {"rev-vdW-DF2": [11.4, 11.5, 11.6], "r²SCAN+rVV10": [8.0, 8.7, 9.3], "optB88-vdW": [12.8, 12.7, 12.6], "RPBE": [11.5, 11.6, 11.7], "range": [4.8, 4.0, 3.3], "range_without_RPBE": [4.8, 4.0, 3.3]}}}, "in_rev-vdW-DF2": {"apart": {"Al(CH3CH(CH2)CH3)I*": "Al to 2 Al; I to 1 Al", "Al(CH3CH(CH2)CH3)*": "Al to 4 Al and 1 Cu", "I*": "I to 2 Al"}, "along_the_path": {"before": {"eV_against_the_top_on_the_structures_mesh": -0.06, "parting_Al1–I15_Å": 2.86, "bonded": "Al to 2 Al; I to 1 Al"}, "top": {"eV_against_the_top_on_the_structures_mesh": 0.0, "parting_Al1–I15_Å": 3.6, "bonded": "Al to 3 Al; I to 1 Al"}, "after": {"eV_against_the_top_on_the_structures_mesh": -0.01, "parting_Al1–I15_Å": 4.46, "bonded": "Al to 3 Al; I to 1 Al"}}, "at_the_top": {"bonds_to_the_slab_Å": {"Al1–Al(s)": [2.59, 2.6, 2.85], "I15–Al(s)": [2.68]}, "own_bonds_Å": {"Al1–C2": 2.0, "C2–C5": 1.54, "C5–C7": 1.53, "C5–C11": 1.53}, "bader_charge_e": "not given, as its basins were doubtful", "work_function_eV": {"clean": 4.06, "with_it": 4.25}, "largest_move_of_a_slab_atom_Å": 0.42, "wavenumbers_cm-1": "18i 24 37 48 58 64 99 104 137 180 207 233 260 340 364 477 574 637 785 894 939 944 995 1000 1145 1160 1179 1280 1310 1339 1356 1390 1417 1428 1432 1447 2862 2874 2889 2911 2953 2963 2967 2999 3002", "structure_Å": "Al1 0.00 0.00 2.15; C2 -0.15 0.61 4.04; H3 0.79 0.32 4.54; H4 -0.94 -0.01 4.49; C5 -0.44 2.10 4.30; H6 -0.51 2.24 5.40; C7 -1.79 2.53 3.71; H8 -2.61 1.90 4.08; H9 -2.02 3.58 3.95; H10 -1.77 2.44 2.61; C11 0.69 3.00 3.79; H12 0.50 4.06 4.03; H13 0.78 2.93 2.69; H14 1.66 2.71 4.22; I15 -1.49 -3.20 2.87; Al(s) -1.67 -0.16 0.17; Al(s) 0.41 1.82 0.00; Al(s) 1.57 -1.00 0.35; Al(s) -2.34 -3.07 0.33"}}, "notes": ["In optB88-vdW the top lies below the reactants or the products, so the barrier is only the rise to the higher of those."], "run_times": ["a search for a fragment's poses with the learned potential PET-MAD (103 atoms): 824 s on 16 vCPUs (AMD EPYC).", "a search for a step's saddles with the learned potential PET-MAD (103 atoms): 605 s on 16 vCPUs (Intel Xeon).", "rev-vdW-DF2 search for a saddle and its ends in our DFT code, with the learned potential PET-MAD choosing the steps, 2 runs (103 atoms): 872 to 918 s each on 16 vCPUs (AMD EPYC, Intel Xeon).", "rev-vdW-DF2 relaxation of a slab in our DFT code (88 atoms): 45 s on 16 vCPUs (AMD EPYC).", "rev-vdW-DF2 single point on a slab in our DFT code, with a search for lower electronic states, 3 runs (88 to 103 atoms): 40 to 265 s each on 16 vCPUs (AMD EPYC).", "r²SCAN+rVV10 single point on a slab in our DFT code, with a search for lower electronic states, 2 runs (88 to 103 atoms): 124 to 182 s each on 16 vCPUs (AMD EPYC).", "optB88-vdW single point on a slab in our DFT code, with a search for lower electronic states, 2 runs (88 to 103 atoms): 54 to 56 s each on 16 vCPUs (AMD EPYC).", "RPBE single point on a slab in our DFT code, with a search for lower electronic states, 2 runs (88 to 103 atoms): 32 to 57 s each on 16 vCPUs (AMD EPYC).", "searches for saddles and their ends with a learned potential, and not DFT (103 atoms): 28 s on one shared H100.", "rev-vdW-DF2 force constants of an adsorbate by finite differences in our DFT code, 3 runs (103 atoms): 1,280 to 3,327 s each on 16 vCPUs (AMD EPYC, Intel Xeon)."]}